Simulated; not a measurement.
{"formula": "Na3TcCl7", "space_group": "Cm", "property": "orbital make-up of the electronic states", "method": {"name": "r²SCAN+rVV10, with Löwdin's projections of the states", "program": "our DFT code", "known_error": "In our tests on 61 crystals, our DFT code and VASP agreed within 0.05 eV on a centre and 1 point on a share nine times in ten, but another choice of orbitals often changes a share by 10 to 60% of itself, and typically moves a centre by 0.1 eV, or by 0.3 for an early metal's d and 0.7 for a metal's p."}, "notes": ["Our DFT code projects the states on free atoms' orbitals, made orthogonal by Löwdin's method, and our own script averages over energy, so counts and shares are approximate.", "A shell's centre is the mean energy of the middle 80% of its filled states, over all its element's atoms, and its marks are the means around their 10% and 90% points. Its count includes its share of the bonds, so a formally empty shell has one too.", "Energies are from the valence-band top, and states are counted down to −12 eV, or −17 for Cl 3p. A shell may have gaps between its marks, so its centre is a mean and needn't be a level. Weight in a distant band can pull a mark far out, and the centre too.", "The shares of the highest filled and the lowest empty state are means over any states that are degenerate with them. Those within 0.3 eV can differ, since a flatter band nearby can outweigh that state.", "The rest of the states lies in shells that aren't named, such as most elements' outer s, or in no orbital, as between the atoms. Most metals' empty p shells aren't projected on, so their neighbours' counts and shares take in part of that weight.", "The remaining notes are on the crystal's structure and ground state.", "Without a U, the gap in r²SCAN+rVV10 of a compound with moments on an open d shell can be several times too narrow.", "r²SCAN+rVV10 can choose the wrong magnetic order, or give one to a crystal that really has none."], "structure": {"cell": {"a": 10.66, "b": 8.549, "c": 6.602, "beta": 94.81}, "sites": [["Na", "2a", 0, 0, 0], ["Na", "4b", 0.172, 0.2682, 0.4744], ["Tc", "2a", 0.657, 0, 0.9721], ["Cl", "2a", 0.0748, 0, 0.3899], ["Cl", "2a", 0.5316, 0, 0.2486], ["Cl", "2a", 0.7928, 0, 0.6965], ["Cl", "4b", 0.03, 0.3045, 0.8035], ["Cl", "4b", 0.2884, 0.3042, 0.1246]], "relaxed_in": "r²SCAN+rVV10", "starting_structure": "a calculated one from the Alexandria database"}, "values": {"filled_shells": {"Tc 4d": {"electrons_per_atom": 5.1, "centre_eV": -2.81, "lower_mark_eV": -4.1, "upper_mark_eV": -0.2}, "Cl 3p": {"electrons_per_atom": 5.5, "centre_eV": -1.82, "lower_mark_eV": -3.8, "upper_mark_eV": -0.4}}, "shares_within_0.3_eV_of_the_valence_band_top_percent": {"Cl 3p": 72, "Tc 4d": 27, "the rest": 1}, "shares_within_0.3_eV_of_the_conduction_band_bottom_percent": {"Tc 4d": 78, "Cl 3p": 19, "the rest": 3}, "shares_of_the_highest_filled_state_percent": {"Cl 3p": 71, "Tc 4d": 28, "the rest": 1}, "shares_of_the_lowest_empty_state_percent": {"Tc 4d": 79, "Cl 3p": 17, "the rest": 4}}, "ground_state": {"method": "r²SCAN+rVV10", "program": "our DFT code", "energy_above_hull_meV_per_atom": 79, "magnetic_order": "antiferromagnetic"}, "run_times": {"this_property": ["Our DFT code, r²SCAN+rVV10 single point with density of states (22 atoms, 4×4×4 k-mesh, 8×8×8 k-mesh for the density of states, spin-polarised): 7.2 min on 16 vCPUs (Intel Xeon)."]}}